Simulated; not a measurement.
{"formula": "YCuOTe", "space_group": "P4/nmm", "property": "lattice thermal conductivity", "of": {"temperature_K": 600}, "method": {"name": "the phonons' Boltzmann equation with three-phonon, four-phonon and isotope scattering, and wave-like tunnelling between branches, on forces from r²SCAN", "program": "The DFT code, phono3py 4.13 and FourPhonon 1.3, with our own scripts for the force constants", "known_error": "In our tests near 300 K, some in PBEsol, crystals that were too anharmonic for this method or had imaginary modes came out at 0.3 to 4 times the measured value."}, "notes": ["The crystal is taken as perfectly ordered, and any mixing of its elements on one kind of site, as in a solid solution, would usually lower the conductivity, and greatly if their masses differ widely.", "Wavevectors q are in the reciprocal axes of the conventional cell.", "The values leave out spin–orbit coupling.", "The remaining notes are on the crystal's structure and ground state.", "r²SCAN puts Cu's and Ag's filled d levels too high, so such a compound's gap is typically 0.6 to 1.1 eV too narrow, and can close.", "With spin–orbit coupling a gap in r²SCAN is usually too narrow, so it needn't be nearer the real one than the gap without."], "caution": "Some of these results are doubtful; see the notes after them.", "values": {"conductivity_W_per_m_K": null}, "structure": {"origin_choice": 2, "cell": {"a": 3.982, "c": 9.391}, "sites": [["Y", "2c", 0.25, 0.25, 0.3862], ["Cu", "2a", 0.75, 0.25, 0], ["O", "2b", 0.75, 0.25, 0.5], ["Te", "2c", 0.25, 0.25, 0.8141]], "relaxed_in": "r²SCAN", "starting_structure": "a calculated one from the Open Quantum Materials Database"}, "ground_state": {"method": "r²SCAN", "program": "dft", "energy_above_hull_meV_per_atom": 43, "magnetic_order": "none"}, "notes_on_the_results": {"notes": ["The conductivity isn't settled, since at 600 K the calculated widths of its phonons are on average 31.8% of their frequencies, counting none as over 100%, and we trust this perturbation theory only up to 8%. Without four-phonon scattering, whose calculated rates are unsure once they are so high, the mean width would be 13.9%. The fitted force constants give no imaginary phonon.", "The solution itself came to 0.86 W/(m K), as a mean over directions. That and the figures below may be far off, and count as no values. In our tests, crystals that were too anharmonic mostly came out at 0.4 to 0.9 times their measured conductivities, but CuI at 4 times. The force constants were fitted to the forces in 90 randomly displaced supercells, with Born charges found by perturbation theory with r²SCAN.", "By direction, the solution came to 1.11 W/(m K) in the plane of a and b, and 0.36 along c.", "The heat capacity is 2.17 MJ/(m³ K). In displacements as large as classical thermal motion's, the cubic forces are 27% of the harmonic ones. The strongest bonds set that figure, which says little of a loosely held atom. Over all the modes, most of which carry little heat, the phonons' widths are on average 31.8% of their frequencies, and would be 13.9% without four-phonon scattering. Four-phonon collisions make 19% of the scattering of those that carry the heat.", "Half of the heat is carried by phonons below 365 cm⁻¹, and nine tenths below 483, in a spectrum that reaches 560 and whose widest gap runs from 254 to 321. Half is carried by free paths of over 1.1 nm, in modes that hold 8.0% of the heat capacity. Half is carried by phonons that are faster than 2.8 km/s, and half by those that live longer than 0.34 ps. These medians follow whichever modes still carry the heat, so more scattering can raise them. Those figures are of the mean over directions. In the worst one, half of the heat is carried by modes that hold 0.21% of the heat capacity, and the carriers' velocities have a median component that way of 1.9 km/s, and their lifetimes a median of 0.74 ps. In the best, those are 5.9%, 2.3 km/s and 0.33 ps.", "By frequency, in steps of 100 cm⁻¹ from zero, the shares of the heat are 13, 16, 8, 28, 27 and 8%. By branch, counted from the lowest at each wavevector, the first 6 carry 2, 4, 3, 0, 1 and 1%, and the other 18 together 90%.", "These are the 8 modes with the largest shares of the heat on this mesh of 1,125 wavevectors, each with its number of equivalent wavevectors, its frequency, speed and lifetime, and their joint share: branch 3 at q = (0, 0, 1/5), ×2, 28 cm⁻¹, 3.9 km/s, 5.5 ps, 1.5%; branch 22 at q = (2/15, 1/15, 2/5), ×16, 466 cm⁻¹, 5.6 km/s, 0.59 ps, 1.2%; branch 21 at q = (2/15, 1/15, 2/5), ×16, 413 cm⁻¹, 6.7 km/s, 0.36 ps, 1.1%; branch 3 at q = (1/15, 0, 0), ×4, 27 cm⁻¹, 4.5 km/s, 1.9 ps, 1.0%; branch 2 at q = (1/15, 1/15, 0), ×4, 23 cm⁻¹, 2.7 km/s, 5.7 ps, 1.0%; branch 21 at q = (1/5, 2/15, 2/5), ×16, 422 cm⁻¹, 4.6 km/s, 0.66 ps, 0.9%; branch 2 at q = (1/15, 0, 1/5), ×8, 22 cm⁻¹, 2.2 km/s, 2.4 ps, 0.7%; branch 21 at q = (4/15, 1/15, 2/5), ×16, 410 cm⁻¹, 3.9 km/s, 0.57 ps, 0.6%. The modes nearest Γ also stand for the longer waves that the mesh misses, so their shares, and those of the lowest frequencies, depend on the mesh. The four-phonon rates are sampled at random, so the lifetime and share of a mode that is scattered mostly that way can be far off.", "It would be 37% higher without four-phonon scattering, the same with one isotope of each element, and 3% lower by relaxation times, which treat every collision as resisting the flow. Tunnelling between modes gives 28% of it, or 0.24 W/(m K), which is left out of the shares of the heat above. In grains of 100 nm, whose walls scatter every phonon, it is 0.84 W/(m K), or 98% as much. That includes 0.24 W/(m K) of tunnelling, which was calculated again with the walls' scattering added to the modes' widths. Of the heat in those grains, tunnelling aside, half is carried below 366 cm⁻¹ and nine tenths below 483, and the lowest three branches carry 8%. With tunnelling, the conductivity within such a grain is 1.09 W/(m K) along a, 1.09 along b and 0.35 along c. Tunnelling isn't calculated again for the mean values without four-phonon scattering and with one isotope of each element, but is held at 0.24 W/(m K).", "By the fitted force constants, the lowest optical mode at Γ is 50 cm⁻¹, moving the atoms mostly perpendicular to c, with 50% of its kinetic energy on Cu and 49% on Te; and the lowest mode of the waves that double the cell, at Z, is 29 cm⁻¹, moving the atoms mostly perpendicular to c, with 49% of its kinetic energy on Y, 27% on Te and 17% on Cu. Under 40 cm⁻¹ the fit can be off by tens of cm⁻¹, and can hide a weak instability. A mode can be low because its atoms are heavy, so these shares needn't show which atom is held most loosely.", "At 600 K its phonons are strongly damped. Heat then also shifts their frequencies, which is left out, and can change the value by a third or more.", "A separate calculation of its harmonic spectrum, by frozen waves, found no imaginary mode at its own wavevectors."]}, "run_times": {"this_property": ["Drawing of randomly displaced supercells: 1 s on 4 vCPUs (AMD EPYC).", "r²SCAN single point, 82 runs: from 24 s (24 atoms, 12 k-points) to 53 s (40 atoms, 2×2×2 k-mesh) on 4 vCPUs (Intel Xeon), summing to 51 min.", "r²SCAN single point, 12 runs: from 7 s (40 atoms, 12 k-points) to 23 s (40 atoms, 3×3×3 k-mesh) on 16 vCPUs, summing to 2.2 min.", "r²SCAN DFPT permittivity and Born charges with their ground state (8 atoms, 100 k-points, 500-point k-mesh for the density and further k-points of its own for the field's response): 1.8 min on 4 vCPUs (Intel Xeon).", "phono3py and FourPhonon, phonon Boltzmann transport with three-phonon scattering and randomly sampled four-phonon processes, after a fit of force constants to given forces (8 atoms, 1,125 three-phonon q-points): 2.6 min on 16 vCPUs (Intel Xeon).", "Together these used 4.9 vCPU-hours."]}}